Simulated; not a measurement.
{"series": "CH3C(CH2)(CH3)N* → CH3C(CH2)CH3* + N*, on the clean faces of conductors", "what_changes": "the face", "about": "These values are gathered from the members' own records, and the series may have further members that aren't given here. A pair of members is compared in the methods that have both. The methods disagree on it if two put it in opposite orders, each by more than any stated margin, and it's otherwise too close to tell if one is within that margin. Signs are counted likewise. A percentage is null where the mean size is within the margin. Agreement between methods doesn't show that they're right.", "quantities": [{"quantity": "the reaction's energy, in eV", "methods_and_checks": ["Plane-wave PAW DFT. rev-vdW-DF2 made the structures and vibrations, from starts that learned potentials proposed, and r²SCAN+rVV10, optB88-vdW and RPBE are single points on those structures. optB88-vdW is close kin to rev-vdW-DF2, so their agreement shows little, and RPBE has no dispersion, so it binds large fragments too weakly. A star marks what is adsorbed. Each fragment is alone in its cell on a clean face, where a film that grows is crowded and rough. Energies are electronic, with no zero-point energy unless they say so. Against 9 binding energies of H, O and small molecules on Ru, Rh and Ir, derived from measurements, the mean absolute error was 0.33 eV (29% of the mean size) in rev-vdW-DF2, 0.49 (43%) in r²SCAN+rVV10, 0.33 (29%) in optB88-vdW and 0.29 (25%) in RPBE. In rev-vdW-DF2, all of them were too strong. RPBE's error is mostly that of NH₃ and two alkanes, which it binds too weakly or not at all. In rev-vdW-DF2, 7 differences between them of over 0.2 eV (0.61 on average) were 25% off, and 100% had the right sign. So rev-vdW-DF2 missed our pass mark (0.2 eV and 25%, with differences under 50% off and 85% right in sign). Trends between faces are barely tested. No measured case had a halogen, a precursor or a large ligand, or was on Mo or a compound."], "members": [{"member": "Al₃Ta(110)", "rev-vdW-DF2": 0.37, "r²SCAN+rVV10": 0.37, "optB88-vdW": 0.3, "RPBE": 0.03}, {"member": "Mo(110)", "rev-vdW-DF2": -0.36, "r²SCAN+rVV10": -0.44, "optB88-vdW": -0.36, "RPBE": -0.37}, {"member": "Mo(111)", "rev-vdW-DF2": -0.6, "r²SCAN+rVV10": -0.61, "optB88-vdW": -0.6, "RPBE": -0.64}, {"member": "Mo(321)", "rev-vdW-DF2": -0.13, "r²SCAN+rVV10": -0.22, "optB88-vdW": -0.16, "RPBE": -0.6}, {"member": "Mo₃Si(110)", "rev-vdW-DF2": 1.01, "r²SCAN+rVV10": 1.1, "optB88-vdW": 0.9, "RPBE": 0.75}, {"member": "Mo₅Si₃(110)", "rev-vdW-DF2": -0.22, "r²SCAN+rVV10": -0.3, "optB88-vdW": -0.25, "RPBE": -0.5}, {"member": "TaSi₂(10-12)", "note": "N* moves an atom of the slab by 0.77 Å, so it doesn't simply lie on the face as that was cut.", "rev-vdW-DF2": 0.27, "r²SCAN+rVV10": 0.29, "optB88-vdW": 0.23, "RPBE": 0.25}, {"member": "W(110)", "rev-vdW-DF2": -0.45, "r²SCAN+rVV10": -0.59, "optB88-vdW": -0.42, "RPBE": -0.45}, {"member": "tetragonal MoSi₂(110)", "rev-vdW-DF2": -0.34, "r²SCAN+rVV10": -0.53, "optB88-vdW": -0.31, "RPBE": -0.14}, {"member": "tetragonal MoSi₂(112)", "note": "CH3C(CH2)(CH3)N* moves an atom of the slab by 0.76 Å, so it doesn't simply lie on the face as that was cut. N* moves distant atoms of the slab by up to 0.46 Å, so its energy may include a change of the face itself.", "rev-vdW-DF2": 0.18, "r²SCAN+rVV10": 0.17, "optB88-vdW": 0.14, "RPBE": 0.06}, {"member": "tetragonal WSi₂(112)", "rev-vdW-DF2": 0.11, "r²SCAN+rVV10": 0.12, "optB88-vdW": 0.07, "RPBE": -0.02}, {"member": "β-Mo₂N(001)", "rev-vdW-DF2": -0.37, "r²SCAN+rVV10": -0.46, "optB88-vdW": -0.38, "RPBE": -0.25}, {"member": "ε-TaN(10-11)", "rev-vdW-DF2": -0.39, "r²SCAN+rVV10": -0.48, "optB88-vdW": -0.35, "RPBE": -0.23}], "agreement": {"margin": 0.05, "all methods but RPBE": {"on_each_member's_sign": {"agree": 13, "disagree": 0}, "on_each_pair's_order": {"agree": 69, "disagree": 1, "too_close_to_tell": 8}}, "all methods": {"on_each_member's_sign": {"agree": 11, "disagree": 0, "too_close_to_tell": 2}, "on_each_pair's_order": {"agree": 54, "disagree": 13, "too_close_to_tell": 11}}, "r²SCAN+rVV10 against rev-vdW-DF2": {"on_each_member's_sign": {"agree": 13, "disagree": 0}, "on_each_pair's_order": {"agree": 70, "disagree": 0, "too_close_to_tell": 8}, "mean_difference": -0.0508, "mean_absolute_difference_as_percent_of_the_mean_size": 18.8, "mean_absolute_difference_in_changes_between_members_as_percent_of_their_mean_size": 17.6}, "optB88-vdW against rev-vdW-DF2": {"on_each_member's_sign": {"agree": 13, "disagree": 0}, "on_each_pair's_order": {"agree": 71, "disagree": 0, "too_close_to_tell": 7}, "mean_difference": -0.0208, "mean_absolute_difference_as_percent_of_the_mean_size": 9.8, "mean_absolute_difference_in_changes_between_members_as_percent_of_their_mean_size": 9.9}, "RPBE against rev-vdW-DF2": {"on_each_member's_sign": {"agree": 11, "disagree": 0, "too_close_to_tell": 2}, "on_each_pair's_order": {"agree": 57, "disagree": 11, "too_close_to_tell": 10}, "mean_difference": -0.0915, "mean_absolute_difference_as_percent_of_the_mean_size": 44.8, "mean_absolute_difference_in_changes_between_members_as_percent_of_their_mean_size": 48.1}}}, {"quantity": "the barrier, as the rise from the reactants to the highest of them, the top and the products, in eV", "methods_and_checks": ["Plane-wave PAW DFT. rev-vdW-DF2 made the structures and vibrations, from starts that learned potentials proposed, and r²SCAN+rVV10, optB88-vdW and RPBE are single points on those structures. optB88-vdW is close kin to rev-vdW-DF2, so their agreement shows little, and RPBE has no dispersion, so it binds large fragments too weakly. A star marks what is adsorbed. Each fragment is alone in its cell on a clean face, where a film that grows is crowded and rough. Energies are electronic, with no zero-point energy unless they say so. Against 15 barriers of small molecules on Ru, Rh, Ir and NiAl, derived from measurements (three are those of functionals that match molecular beams, one of them RPBE), the mean absolute error was 0.41 eV (46% of the mean size) in rev-vdW-DF2, 0.50 (55%) in r²SCAN+rVV10, 0.35 (39%) in optB88-vdW and 0.16 (18%) in RPBE. On average rev-vdW-DF2 put the 7 from the gas 0.56 eV (77%) too low, the 5 splittings on the surface 0.29 eV (31%) too low and the 3 recombinations 0.28 eV (22%) too high. In rev-vdW-DF2, 29 differences between them of over 0.2 eV (0.87 on average) were 58% off, and 86% had the right sign. So rev-vdW-DF2 missed our pass mark (0.2 eV and 25%, with differences under 50% off and 85% right in sign). RPBE met it. Trends between faces are barely tested. No measured case had a halogen, a precursor or a large ligand, or was on Mo or a silicide."], "members": [{"member": "Al₃Ta(110)", "rev-vdW-DF2": 0.74, "r²SCAN+rVV10": 0.79, "optB88-vdW": 0.69, "RPBE": 0.6}, {"member": "Mo(110)", "rev-vdW-DF2": 0.66, "r²SCAN+rVV10": 0.67, "optB88-vdW": 0.67, "RPBE": 0.68}, {"member": "Mo(111)", "rev-vdW-DF2": 0.42, "r²SCAN+rVV10": 0.48, "optB88-vdW": 0.4, "RPBE": 0.36}, {"member": "Mo(321)", "rev-vdW-DF2": 0.9, "r²SCAN+rVV10": 0.94, "optB88-vdW": 0.9, "RPBE": 0.87}, {"member": "Mo₃Si(110)", "rev-vdW-DF2": 1.09, "r²SCAN+rVV10": 1.17, "optB88-vdW": 1.02, "RPBE": 0.87}, {"member": "Mo₅Si₃(110)", "rev-vdW-DF2": 1.01, "r²SCAN+rVV10": 1.05, "optB88-vdW": 0.96, "RPBE": 0.77}, {"member": "TaSi₂(10-12)", "note": "N* moves an atom of the slab by 0.77 Å, so it doesn't simply lie on the face as that was cut. The top moves an atom of the slab by 0.83 Å, so it doesn't simply lie on the face as that was cut. ", "rev-vdW-DF2": 0.8, "r²SCAN+rVV10": 0.92, "optB88-vdW": 0.73, "RPBE": 0.68}, {"member": "W(110)", "rev-vdW-DF2": 0.71, "r²SCAN+rVV10": 0.73, "optB88-vdW": 0.72, "RPBE": 0.74}, {"member": "tetragonal MoSi₂(110)", "rev-vdW-DF2": 0.54, "r²SCAN+rVV10": 0.49, "optB88-vdW": 0.5, "RPBE": 0.57}, {"member": "tetragonal MoSi₂(112)", "note": "CH3C(CH2)(CH3)N* moves an atom of the slab by 0.76 Å, so it doesn't simply lie on the face as that was cut. N* moves distant atoms of the slab by up to 0.46 Å, so its energy may include a change of the face itself.", "rev-vdW-DF2": 0.8, "r²SCAN+rVV10": 0.87, "optB88-vdW": 0.74, "RPBE": 0.57}, {"member": "tetragonal WSi₂(112)", "rev-vdW-DF2": 0.71, "r²SCAN+rVV10": 0.78, "optB88-vdW": 0.65, "RPBE": 0.47}, {"member": "β-Mo₂N(001)", "rev-vdW-DF2": 0.82, "r²SCAN+rVV10": 0.89, "optB88-vdW": 0.78, "RPBE": 0.74}, {"member": "ε-TaN(10-11)", "rev-vdW-DF2": 0.71, "r²SCAN+rVV10": 0.76, "optB88-vdW": 0.66, "RPBE": 0.6}], "agreement": {"margin": 0.05, "all methods but RPBE": {"on_each_member's_sign": {"agree": 13, "disagree": 0}, "on_each_pair's_order": {"agree": 58, "disagree": 0, "too_close_to_tell": 20}}, "all methods": {"on_each_member's_sign": {"agree": 13, "disagree": 0}, "on_each_pair's_order": {"agree": 46, "disagree": 9, "too_close_to_tell": 23}}, "r²SCAN+rVV10 against rev-vdW-DF2": {"on_each_member's_sign": {"agree": 13, "disagree": 0}, "on_each_pair's_order": {"agree": 63, "disagree": 0, "too_close_to_tell": 15}, "mean_difference": 0.0485, "mean_absolute_difference_as_percent_of_the_mean_size": 7.4, "mean_absolute_difference_in_changes_between_members_as_percent_of_their_mean_size": 21.8}, "optB88-vdW against rev-vdW-DF2": {"on_each_member's_sign": {"agree": 13, "disagree": 0}, "on_each_pair's_order": {"agree": 61, "disagree": 0, "too_close_to_tell": 17}, "mean_difference": -0.0377, "mean_absolute_difference_as_percent_of_the_mean_size": 5.3, "mean_absolute_difference_in_changes_between_members_as_percent_of_their_mean_size": 16.0}, "RPBE against rev-vdW-DF2": {"on_each_member's_sign": {"agree": 13, "disagree": 0}, "on_each_pair's_order": {"agree": 50, "disagree": 6, "too_close_to_tell": 22}, "mean_difference": -0.107, "mean_absolute_difference_as_percent_of_the_mean_size": 15.6, "mean_absolute_difference_in_changes_between_members_as_percent_of_their_mean_size": 59.8}}}]}